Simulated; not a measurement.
{"formula": "Ti2Ir3Zn2", "space_group": "C2/m", "property": "plasma frequency and Fermi velocity", "method": {"name": "r²SCAN", "program": "The DFT code and BoltzTraP2 26.3.1", "known_error": "In our tests on 28 metals, its plasma frequencies missed the measured ones by 13% in the median and were mostly too high, most of all in the magnets Fe and FeSn, at 1.7 and 2.6 times the measured."}, "notes": ["BoltzTraP2 interpolated the bands from 544 irreducible k-points. The sums over the Fermi surface are at 300 K, without spin–orbit coupling. The plasma frequency is Drude's, unscreened. All electrons are taken to have one mean free path λ, which isn't calculated. Correlations that make electrons heavier are left out."], "structure": {"cell": {"a": 7.512, "b": 4.371, "c": 7.233, "beta": 118.98}, "sites": [["Ti", "4i", 0.2591, 0, 0.8402], ["Ir", "2a", 0, 0, 0], ["Ir", "4i", 0.4514, 0, 0.2515], ["Zn", "4i", 0.1869, 0, 0.4058]], "relaxed_in": "r²SCAN", "starting_structure": "a calculated one from the Alexandria database"}, "values": {"plasma_frequency_eV": 3.65, "rms_fermi_velocity_1e5_m_per_s": 4.07, "resistivity_times_mean_free_path_1e-16_ohm_m2": 17.0, "lowest_plasma_frequency_eV": 3.42, "highest_plasma_frequency_eV": 3.83, "resistivity_times_mean_free_path_along_best_axis_1e-16_ohm_m2": 15.3, "resistivity_times_mean_free_path_along_worst_axis_1e-16_ohm_m2": 21.1}, "ground_state": {"method": "r²SCAN", "program": "dft", "energy_above_hull_meV_per_atom": 95, "magnetic_order": "none"}, "notes_on_the_results": {"notes": ["The plasma frequency is 3.83 eV at 8° from c, 3.68 along b and 3.42 at 8° from the normal to the bc plane, with a root mean square of 3.65. On their own k-mesh, these sums have 0.46 states per eV and atom at the Fermi level.", "The resistivity times λ is 15.3 × 10⁻¹⁶ Ω m² along b, 15.8 at 5° from c and 21.1 at 5° from the normal to the bc plane, with a harmonic mean of 17.0."]}, "run_times": {"this_property": ["r²SCAN single point with band energies, 3 runs (7 atoms, 448 k-points): from 6 s (bands at 189 k-points) to 18 s (bands at 544 k-points) on 16 vCPUs, summing to 33 s.", "BoltzTraP2, band interpolation and Boltzmann transport, 2 runs (7 atoms): 5 s (3 bands, 189 irreducible k-points) and 6 s (4 bands, 544 irreducible k-points) on 4 vCPUs (AMD EPYC).", "Together these used 9.5 vCPU-minutes."]}}